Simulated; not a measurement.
{"material": "amorphous Si₇₈Ge₁₂Al₁₀ oxide", "family": "silicate glasses and oxynitrides", "design": {"base": "Si", "second": "Al", "second_percent": 10, "third": "Ge", "third_percent": 12, "fourth": null, "fourth_percent": 0, "nitrogen": 0}, "nominal_atomic_percent": {"Al": 3.39, "Ge": 4.07, "O": 66.1, "Si": 26.44}, "method": "One cell of this glass, which learned potentials quenched from the melt and DFT then relaxed. One cell's values scatter about the glass's. Springs kept the hot anions from pairing. So fast a quench leaves more disorder than a real glass has, and the composition may really crystallise or unmix. VASP then calculated the cells in r²SCAN+rVV10 at one k-point, without spin. A learned potential proposes how the ions follow a strain or a field, and directions in which it slides are pinned. That can leave one cell's modulus a fifth too high. The moduli are Voigt's averages, an upper bound. Neighbours are counted within 1.32 times the cation's usual distance to its three nearest anions, and their means are over the cations. The mean bond length averages each kind of bond's median. The formation energy is from the elements' crystals and molecules, with no correction. The electrons' responses are plain r²SCAN's. The spectrum is of independent electrons on a finer mesh, with the empty bands raised by HSE06's shift. Tauc's line is fitted where α is 30,000 to 200,000 per cm, and no gap is given where it ends well below the cells' lowest transitions. The index is at 633 nm, from ε∞ in a finite field, with that spectrum's dispersion.", "check_against_measurements": {"summary": "Against measurements on dense films and bulk glasses of oxides and oxynitrides, this method's mean error, and its root-mean-square error in a change, were: density 1% low and 5% (45 cases); Young's modulus 18% low and 21% (29 cases); index 1% high and 3% (34 cases); dielectric constant κ 3% low and 37% (76 cases); Tauc gap 13% low and 23% (31 cases, and 1 with no value). Over amorphous materials of all sorts, they were 1% high and 2% for 50 bond lengths, and 1% high and 13% for 53 coordination numbers. No formation energy or thermal conductivity was compared.", "properties": {"density": {"bar": "met", "least_change_taken_as_resolved": "12%"}, "Young's modulus": {"bar": "missed, with an error in a change of 21% (23% among films), against a bar of 11% and 64% for predicting no change", "least_change_taken_as_resolved": "26%"}, "refractive index": {"bar": "missed, with an error in a change of 4.1% among films, against a bar of 3.5% and 19% for predicting no change", "least_change_taken_as_resolved": "7%"}, "dielectric constant κ": {"bar": "missed, with an error in a change of 37% (45% among films), against a bar of 15% and 90% for predicting no change", "least_change_taken_as_resolved": "57%"}, "Tauc gap": {"bar": "missed, with an error in a change of 23%, against a bar of 9% and 39% for predicting no change", "least_change_taken_as_resolved": "26%"}, "mean bond length": {"bar": "missed, with an error in a change of 2.7% among films, against a bar of 2% and 22% for predicting no change", "least_change_taken_as_resolved": "4%"}, "mean coordination number": {"bar": "missed, with an error in a change of 13% (15% among films), against a bar of 10% and 69% for predicting no change", "least_change_taken_as_resolved": "17%"}}}, "atoms_in_the_cell": {"Al": 2, "Ge": 4, "O": 65, "Si": 27}, "density_g_per_cm3": 2.354, "youngs_modulus_gpa": 60.115, "mean_coordination": 3.97, "mean_bond_length_angstrom": 1.641, "formation_energy_ev_per_atom": -2.816, "bulk_modulus_gpa": 33.38, "shear_modulus_gpa": 25.051, "hse06_gap_between_levels_at_gamma_ev": 3.879, "failures": ["It gave no response to a field. Its Born charges missed their sum rule by over 0.1 e an atom, as a stalled run's can, and it is left out."], "structure_from_the_learned_potential": {"cubic_cell_side_angstrom": 11.449, "positions_angstrom": {"Al": [[10.792, 5.973, 10.267], [2.793, 4.2, 4.211]], "Ge": [[9.789, 3.07, 8.293], [8.489, 6.935, 2.759], [4.979, 3.512, 6.671], [6.703, 2.572, 3.976]], "O": [[4.215, 0.284, 5.951], [3.611, 4.503, 2.736], [5.489, 4.708, 7.824], [6.366, 2.894, 5.601], [8.962, 1.602, 7.864], [8.754, 10.338, 3.858], [6.134, 11.091, 9.693], [0.437, 9.882, 2.721], [0.053, 2.147, 0.127], [4.412, 2.212, 7.66], [4.428, 7.048, 7.408], [6.043, 8.548, 0.16], [11.078, 9.213, 0.334], [8.65, 10.604, 8.631], [10.387, 0.118, 1.32], [11.431, 7.373, 3.672], [11.255, 6.015, 6.028], [10.701, 2.345, 2.668], [0.031, 2.607, 8.549], [6.177, 10.796, 4.534], [7.6, 1.214, 3.499], [3.803, 11.208, 8.422], [10.088, 4.761, 11.366], [8.854, 6.516, 7.013], [6.83, 10.546, 1.993], [8.567, 8.944, 6.073], [1.072, 3.967, 1.667], [2.559, 1.953, 0.635], [4.394, 9.097, 9.767], [8.873, 6.958, 4.448], [3.302, 5.632, 0.25], [11.022, 9.475, 5.098], [1.909, 5.886, 4.4], [3.816, 4.025, 5.556], [8.7, 3.492, 9.59], [1.771, 3.881, 10.524], [9.001, 2.368, 0.606], [6.482, 10.752, 7.146], [3.851, 11.396, 11.039], [3.21, 5.485, 9.097], [5.532, 5.717, 1.522], [10.986, 4.802, 3.652], [1.452, 3.121, 4.111], [7.379, 4.295, 0.256], [11.138, 0.045, 8.271], [6.86, 8.728, 8.98], [9.742, 7.337, 1.65], [9.642, 4.009, 6.816], [7.933, 5.296, 2.616], [9.783, 7.377, 10.443], [2.091, 8.573, 4.327], [4.752, 9.176, 5.999], [10.696, 5.424, 8.608], [6.232, 3.407, 2.592], [6.59, 7.218, 5.846], [1.943, 1.184, 7.281], [1.493, 10.994, 0.661], [1.676, 0.861, 9.826], [7.182, 8.06, 2.468], [5.5, 6.632, 9.753], [4.225, 6.973, 4.804], [3.302, 7.075, 2.407], [8.486, 9.269, 0.414], [9.555, 11.298, 6.176], [1.027, 6.37, 10.515]], "Si": [[10.359, 1.728, 1.191], [8.19, 7.391, 5.855], [0.201, 6.004, 4.479], [2.897, 7.217, 3.955], [2.378, 0.569, 11.257], [7.073, 10.3, 8.603], [0.318, 3.502, 3.042], [0.522, 8.874, 3.941], [4.652, 5.928, 8.55], [9.767, 8.273, 0.286], [7.111, 9.117, 1.227], [10.138, 5.533, 7.129], [3.535, 0.885, 7.314], [9.598, 0.146, 7.765], [5.411, 10.627, 5.944], [9.501, 9.992, 5.275], [5.729, 8.206, 10.047], [4.54, 10.717, 9.761], [5.039, 7.602, 6.044], [0.827, 1.192, 8.496], [2.292, 5.423, 10.448], [7.34, 11.025, 3.453], [6.762, 4.706, 1.678], [0.111, 10.432, 1.239], [8.852, 3.768, 11.179], [1.381, 3.048, 0.374], [3.91, 5.699, 1.721]]}}, "structure_relaxed_by_dft": {"cubic_cell_side_angstrom": 11.476, "positions_angstrom": {"Al": [[10.813, 5.99, 10.291], [2.794, 4.214, 4.23]], "Ge": [[9.826, 3.069, 8.314], [8.513, 6.952, 2.762], [4.969, 3.522, 6.7], [6.704, 2.587, 3.976]], "O": [[4.236, 0.281, 5.966], [3.625, 4.525, 2.764], [5.492, 4.712, 7.86], [6.353, 2.916, 5.606], [8.99, 1.604, 7.888], [8.778, 10.367, 3.861], [6.147, 11.112, 9.716], [0.44, 9.893, 2.72], [0.041, 2.159, 0.122], [4.416, 2.208, 7.683], [4.454, 7.058, 7.434], [6.078, 8.568, 0.156], [11.103, 9.242, 0.334], [8.669, 10.633, 8.651], [10.423, 0.125, 1.331], [11.451, 7.391, 3.684], [11.271, 6.021, 6.033], [10.73, 2.357, 2.671], [0.045, 2.614, 8.562], [6.203, 10.805, 4.545], [7.6, 1.218, 3.508], [3.82, 11.225, 8.44], [10.116, 4.783, 11.394], [8.875, 6.525, 7.017], [6.852, 10.569, 1.998], [8.584, 8.959, 6.07], [1.071, 3.973, 1.666], [2.553, 1.959, 0.626], [4.412, 9.116, 9.8], [8.89, 6.962, 4.455], [3.29, 5.64, 0.271], [11.041, 9.498, 5.1], [1.907, 5.899, 4.408], [3.798, 4.042, 5.594], [8.753, 3.491, 9.624], [1.77, 3.897, 10.55], [9.022, 2.386, 0.621], [6.505, 10.781, 7.162], [3.852, 11.418, 11.057], [3.231, 5.512, 9.145], [5.54, 5.732, 1.515], [11.012, 4.82, 3.649], [1.454, 3.136, 4.116], [7.409, 4.326, 0.246], [11.163, 0.051, 8.291], [6.874, 8.754, 8.996], [9.774, 7.36, 1.659], [9.678, 4.015, 6.838], [7.95, 5.314, 2.609], [9.806, 7.394, 10.476], [2.087, 8.585, 4.343], [4.778, 9.194, 6.025], [10.716, 5.448, 8.631], [6.259, 3.417, 2.573], [6.604, 7.226, 5.854], [1.954, 1.172, 7.297], [1.491, 11.028, 0.657], [1.679, 0.868, 9.844], [7.205, 8.079, 2.474], [5.526, 6.65, 9.781], [4.222, 6.987, 4.834], [3.314, 7.093, 2.423], [8.516, 9.29, 0.427], [9.573, 11.318, 6.195], [1.023, 6.381, 10.537]], "Si": [[10.38, 1.736, 1.196], [8.206, 7.404, 5.862], [0.198, 6.018, 4.485], [2.901, 7.232, 3.972], [2.38, 0.572, 11.274], [7.091, 10.33, 8.62], [0.32, 3.515, 3.046], [0.52, 8.894, 3.949], [4.671, 5.944, 8.583], [9.796, 8.294, 0.291], [7.135, 9.142, 1.234], [10.162, 5.547, 7.147], [3.548, 0.874, 7.33], [9.621, 0.144, 7.783], [5.436, 10.648, 5.955], [9.519, 10.019, 5.282], [5.752, 8.226, 10.073], [4.551, 10.738, 9.783], [5.054, 7.618, 6.064], [0.834, 1.192, 8.508], [2.296, 5.439, 10.483], [7.36, 11.049, 3.46], [6.778, 4.726, 1.666], [0.113, 10.46, 1.243], [8.882, 3.783, 11.212], [1.374, 3.056, 0.368], [3.919, 5.714, 1.734]]}}, "run_times": ["melt and quench on the learned potential PET-MAD-S 1.6 (with VASP's single points, to correct its pressure), 6 runs (98 to 103 atoms): 6,969 to 9,089 s each on 4 vCPUs (AMD EPYC).", "r²SCAN+rVV10 relaxation in VASP, 6 runs (98 to 103 atoms): 753 to 32,972 s each on 16 vCPUs (AMD EPYC, Intel Xeon).", "r²SCAN response to a field in VASP, 4 runs (98 to 103 atoms): 988 to 2,017 s each on 16 vCPUs (AMD EPYC, Intel Xeon).", "r²SCAN response to a field in VASP (again, by damped steps, as the Born charges had missed their sum rule), 2 runs (100 to 103 atoms): 1,778 to 2,404 s each on 16 vCPUs (AMD EPYC).", "r²SCAN+rVV10 force constants in VASP, 3 runs (100 to 103 atoms): 1,055 to 1,349 s each on 16 vCPUs (AMD EPYC, Intel Xeon).", "r²SCAN+rVV10 elastic constants in VASP, 5 runs (98 to 103 atoms): 1,259 to 3,485 s each on 16 vCPUs (AMD EPYC, Intel Xeon).", "HSE06 levels in VASP, 4 runs (98 to 103 atoms): 169 to 257 s each on 16 vCPUs (AMD EPYC).", "r²SCAN optical spectrum in VASP, 4 runs (98 to 103 atoms): 501 to 720 s each on 16 vCPUs (AMD EPYC, Intel Xeon).", "r²SCAN response to a field in VASP (again, by damped steps, as the Born charges had missed their sum rule), with no result: 4,020 s on 16 vCPUs (AMD EPYC)."]}